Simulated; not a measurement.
{"formula": "La3AlSn3", "space_group": "C2/m", "property": "band gap", "method": {"name": "HSE06, without phonons or spin–orbit coupling", "program": "dft", "known_error": "In our tests HSE06 closed several narrow gaps, of up to 0.3 eV, and an optical one of 0.75 eV. A zero can also be false where the real crystal has a lower symmetry."}, "caution": "The crystal's structure or ground state is in some doubt; see the notes after the results.", "structure": {"cell": {"a": 12.01, "b": 4.692, "c": 15.531, "beta": 108.59}, "sites": [["La", "4i", 0.0148, 0, 0.3828], ["La", "4i", 0.1033, 0, 0.9215], ["La", "4i", 0.2346, 0, 0.2311], ["Al", "4i", 0.2739, 0, 0.6187], ["Sn", "4i", 0.3471, 0, 0.4553], ["Sn", "4i", 0.3793, 0, 0.9237], ["Sn", "4i", 0.4849, 0, 0.7686]], "relaxed_in": "r²SCAN", "starting_structure": "a calculated one from the Alexandria database"}, "values": {"band_gap_eV": 0.0}, "ground_state": {"method": "r²SCAN", "program": "dft", "energy_above_hull_meV_per_atom": 28, "band_gap_eV": 0.0, "band_gap_with_spin_orbit_eV": 0.0, "magnetic_order": "ferromagnetic"}, "notes_on_the_results": {"notes": ["Neither spin has a gap at the Fermi level in HSE06.", "The remaining notes are on the crystal's structure and ground state.", "DFT often gives a metal weak moments that the real one lacks, so this one's may not be real."]}, "run_times": {"this_property": ["HSE06 single point with band energies (14 atoms, 54 k-points, bands at 13 k-points, spin-polarised): 87 s on 32 vCPUs (AMD EPYC)."]}}